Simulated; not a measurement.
{"material": "Au(001) on Si-ended W₅Si₃(110) (W₅Si₃ structure)", "family": "metal films on silicides and a germanide", "design": {"metal": "Au(001)", "substrate": "W5Si3(110):Si"}, "interface": "Au(001) on Si-ended W₅Si₃(110) (W₅Si₃ structure)", "metal_structure": "fcc", "model": "A clean film on a clean face, at 0 K. It is strained to a common cell with at least six of its atoms to a layer, and never to a smaller one or a multiple of that, even where the two lattices match, so it usually meets the face at many different sites. The work of adhesion is the work to part them, or twice the metal's surface energy if that is less. The contact angle follows from it by the Young–Dupré equation.", "method": "r²SCAN+rVV10 with PAW at 450 eV, in the DFT code. The learned potential PET-MAD searched for the face's reconstruction and the film's placing, and DFT relaxed the lowest that it found, with the ceramic's lower half held and the film's outer layers rigid. There is no dipole correction. The metal's surface energy is for the film's own strain, by r²SCAN+rVV10, with its own PAW datasets and a smooth cutoff centred on 420 eV. The crystal was strained in the plane as the film is, and its planes' spacing was relaxed. A slab of eight such planes, with one cell in the plane and so no room to reconstruct, was relaxed, and counted from that crystal. With no strain that method gives 1.38 J/m², against 1.39 at 450 eV in the DFT code. Each material's crystal, the ceramic's surface energy and an insulator's band edges were calculated once beforehand, and aren't among this design's timed runs. The crystals and edges are from the DFT code, and a surface energy whose method isn't given above is from the DFT code.", "check_against_measurements": {"summary": "No measurement of wetting was found for these crystals, so the values are unchecked. On insulating oxides and halides, the same method's changes were 0.73 J/m² off, against 0.84 for predicting none.", "properties": {}}, "warnings": ["This face's ending names its highest atoms, or an ionic crystal's highest cation, which needn't make up its whole outer plane."], "caution": "Some of these results are doubtful; see the notes after them.", "work_of_adhesion_J_per_m2": 2.55, "work_to_part_J_per_m2": 2.55, "work_to_part_before_sides_relax_J_per_m2": 2.88, "work_to_part_by_PET_MAD_J_per_m2": 1.71, "given_back_as_sides_relax_J_per_m2": {"film": 0.3, "ceramic": 0.03}, "contact_angle_degrees": 16, "metal_surface_energy_J_per_m2": 1.3, "ceramic_surface_energy_mean_of_both_faces_J_per_m2": 2.75, "first_layer_above_highest_ceramic_atom_angstrom": 1.68, "first_layer_to_nearest_ceramic_atom": {"Au–W": {"least_angstrom": 2.78, "mean_angstrom": 3.23, "film_atoms": 17, "film_atoms_near_the_least": 11, "near_means_within_angstrom": 0.35}, "Au–Si": {"least_angstrom": 2.38, "mean_angstrom": 2.5, "film_atoms": 17, "film_atoms_near_the_least": 17, "near_means_within_angstrom": 0.35}}, "in_the_top_angstrom_of_a_cell_of_the_bare_face": "3 Si", "area_angstrom2": 133.9, "film_principal_strains": [-0.0228, -0.0413], "angle_as_laid_between_film_shortest_in_plane_bond_and_face_shortest_repeat_degrees": 8.2, "k_mesh": [3, 2, 1], "crystals": ["W₅Si₃ is indexed in I4/mcm, with a = 9.601 Å, c = 4.930 Å, as DFT relaxed it. It started from the Materials Project's entry mp-31219, which PET-MAD relaxed first."], "structure_relaxed_by_PET_MAD": {"cell_angstrom": [[-8.905, -4.634, 0.0], [2.174, -13.903, 0.0], [0.0, 0.0, 32.116]], "elements": ["W", "W", "W", "W", "W", "W", "W", "W", "Si", "Si", "Si", "Si", "W", "W", "W", "W", "W", "W", "W", "W", "Si", "Si", "Si", "Si", "Si", "Si", "Si", "Si", "W", "W", "W", "W", "W", "W", "W", "W", "W", "W", "W", "W", "W", "W", "W", "W", "Si", "Si", "Si", "Si", "W", "W", "W", "W", "W", "W", "W", "W", "Si", "Si", "Si", "Si", "Si", "Si", "Si", "Si", "W", "W", "W", "W", "W", "W", "W", "W", "Si", "Si", "Si", "Si", "W", "W", "W", "W", "W", "W", "W", "W", "Si", "Si", "Si", "Si", "Si", "Si", "Si", "Si", "W", "W", "W", "W", "W", "W", "W", "W", "W", "W", "W", "W", "W", "W", "W", "W", "Si", "Si", "Si", "Si", "W", "W", "W", "W", "W", "W", "W", "W", "Si", "Si", "Si", "Si", "Si", "Si", "Si", "Si", "Au", "Au", "Au", "Au", "Au", "Au", "Au", "Au", "Au", "Au", "Au", "Au", "Au", "Au", "Au", "Au", "Au", "Au", "Au", "Au", "Au", "Au", "Au", "Au", "Au", "Au", "Au", "Au", "Au", "Au", "Au", "Au", "Au", "Au", "Au", "Au", "Au", "Au", "Au", "Au", "Au", "Au", "Au", "Au", "Au", "Au", "Au", "Au", "Au", "Au", "Au", "Au", "Au", "Au", "Au", "Au", "Au", "Au", "Au", "Au", "Au", "Au", "Au", "Au", "Au", "Au", "Au", "Au"], "positions_angstrom": [[0.294, -5.353, 5.769], [-6.928, -5.353, 5.769], [-3.072, -14.622, 5.769], [-1.389, -9.987, 5.769], [-6.187, -10.868, 5.77], [-4.504, -6.233, 5.77], [-2.821, -1.599, 5.77], [1.035, -10.868, 5.77], [0.666, -8.111, 5.5], [-6.556, -8.111, 5.5], [-4.874, -3.477, 5.5], [-1.017, -12.746, 5.5], [-5.973, -13.568, 6.568], [-4.29, -8.934, 6.568], [-2.607, -4.3, 6.568], [1.25, -13.568, 6.568], [-1.599, -7.289, 6.569], [0.084, -2.654, 6.569], [-4.965, -16.557, 6.569], [-3.282, -11.923, 6.569], [-0.653, -5.01, 7.984], [-7.876, -5.01, 7.984], [-4.019, -14.278, 7.984], [-2.336, -9.644, 7.984], [-5.235, -11.211, 7.984], [-3.552, -6.577, 7.984], [-1.869, -1.943, 7.984], [-6.918, -15.846, 7.984], [1.085, -6.959, 7.965], [-6.137, -6.959, 7.965], [-4.454, -2.325, 7.965], [-0.598, -11.594, 7.965], [0.249, -9.26, 7.967], [-6.973, -9.26, 7.967], [-5.29, -4.625, 7.967], [-1.434, -13.894, 7.967], [-1.571, -7.298, 9.3], [0.112, -2.663, 9.3], [-4.937, -16.566, 9.3], [-3.254, -11.932, 9.3], [-6.001, -13.557, 9.299], [-4.318, -8.922, 9.299], [-2.635, -4.288, 9.299], [1.222, -13.557, 9.299], [0.667, -8.109, 10.248], [-6.556, -8.109, 10.248], [-4.873, -3.475, 10.248], [-1.016, -12.743, 10.248], [-6.11, -10.895, 10.334], [-4.427, -6.26, 10.334], [-2.744, -1.626, 10.334], [1.112, -10.895, 10.334], [0.22, -5.326, 10.335], [-7.002, -5.326, 10.335], [-3.146, -14.594, 10.335], [-1.463, -9.96, 10.335], [-3.786, -10.427, 11.352], [-2.104, -5.793, 11.352], [-0.421, -1.159, 11.352], [-5.469, -15.062, 11.352], [-4.628, -12.744, 11.352], [-2.945, -8.11, 11.352], [-1.262, -3.476, 11.352], [-6.311, -17.379, 11.352], [-0.616, -7.64, 12.364], [-7.834, -7.645, 12.373], [-3.981, -16.914, 12.375], [-2.302, -12.276, 12.366], [-6.951, -13.207, 12.368], [-5.274, -8.575, 12.375], [-3.59, -3.941, 12.373], [0.273, -13.206, 12.365], [-7.396, -10.424, 12.479], [-5.716, -5.797, 12.482], [-1.866, -15.08, 12.467], [-0.18, -10.439, 12.465], [-5.15, -11.246, 13.384], [-3.467, -6.604, 13.386], [-1.775, -1.978, 13.381], [-6.83, -15.882, 13.387], [-0.741, -4.974, 13.386], [-7.959, -4.975, 13.384], [-4.112, -14.246, 13.393], [-2.43, -9.612, 13.385], [-1.496, -7.328, 14.749], [0.21, -2.701, 14.769], [-4.855, -16.602, 14.772], [-3.181, -11.964, 14.764], [-6.092, -13.526, 14.766], [-4.402, -8.897, 14.762], [-2.718, -4.266, 14.763], [1.145, -13.53, 14.756], [0.251, -9.267, 14.73], [-6.972, -9.274, 14.788], [-5.292, -4.634, 14.786], [-1.437, -13.896, 14.721], [-7.822, -11.579, 14.771], [-6.125, -6.948, 14.793], [-2.278, -16.209, 14.781], [-0.598, -11.569, 14.77], [-0.691, -5.007, 16.126], [-7.896, -5.0, 16.14], [-4.085, -14.263, 16.142], [-2.38, -9.62, 16.116], [-5.216, -11.24, 16.148], [-3.51, -6.586, 16.144], [-1.812, -1.958, 16.109], [-6.889, -15.866, 16.135], [-7.426, -10.453, 17.224], [-5.692, -5.767, 17.244], [-1.832, -14.991, 17.132], [-0.169, -10.389, 17.179], [-6.975, -13.231, 17.132], [-5.262, -8.588, 17.124], [-3.579, -3.911, 17.116], [0.255, -13.215, 17.095], [-0.66, -7.681, 17.098], [-7.806, -7.645, 17.144], [-3.97, -16.874, 17.139], [-2.306, -12.302, 17.106], [-4.608, -12.757, 18.203], [-2.953, -8.121, 18.199], [-1.225, -3.483, 18.088], [-6.311, -17.393, 18.15], [-3.756, -10.477, 18.122], [-2.096, -5.825, 18.182], [-0.438, -1.116, 18.136], [-5.536, -15.053, 18.177], [-13.106, -14.099, 20.254], [-5.5, -11.987, 20.378], [-10.187, -13.559, 19.922], [-7.148, -14.505, 20.032], [-4.55, -15.758, 20.275], [-9.506, -16.192, 19.335], [-8.675, -18.771, 19.951], [-5.84, -18.289, 20.346], [-3.849, -20.837, 19.49], [-11.808, -17.83, 20.002], [-10.77, -20.467, 19.434], [-6.679, -21.096, 20.066], [-4.847, -23.318, 19.481], [-11.95, -22.911, 19.493], [-8.974, -22.789, 20.137], [-8.104, -11.89, 19.432], [-12.135, -11.436, 20.315], [-4.973, -7.593, 22.336], [-6.274, -10.04, 22.27], [-10.014, -11.098, 22.258], [-7.61, -12.483, 22.288], [-5.033, -13.859, 22.422], [-11.348, -13.537, 22.468], [-8.948, -14.923, 22.121], [-6.478, -16.234, 22.361], [-3.891, -17.64, 22.331], [-12.521, -16.049, 22.389], [-10.058, -17.407, 22.147], [-7.637, -18.749, 22.501], [-5.172, -20.162, 22.3], [-11.42, -19.826, 22.229], [-8.981, -21.133, 22.305], [-6.533, -22.62, 22.323], [-10.372, -23.59, 22.423], [-13.226, -14.101, 24.566], [-5.637, -11.92, 24.566], [-9.432, -13.011, 24.566], [-6.952, -14.374, 24.566], [-4.474, -15.737, 24.566], [-10.747, -15.464, 24.566], [-8.268, -16.827, 24.566], [-5.789, -18.19, 24.566], [-3.31, -19.553, 24.566], [-12.063, -17.918, 24.566], [-9.584, -19.281, 24.566], [-7.105, -20.644, 24.566], [-4.626, -22.007, 24.566], [-10.9, -21.734, 24.566], [-8.421, -23.097, 24.566], [-8.116, -10.557, 24.566], [-11.91, -11.648, 24.566], [-4.902, -7.559, 26.616], [-6.218, -10.012, 26.616], [-10.013, -11.102, 26.616], [-7.534, -12.466, 26.616], [-5.055, -13.829, 26.616], [-11.329, -13.556, 26.616], [-8.85, -14.919, 26.616], [-6.371, -16.282, 26.616], [-3.892, -17.645, 26.616], [-12.645, -16.009, 26.616], [-10.166, -17.372, 26.616], [-7.687, -18.736, 26.616], [-5.208, -20.098, 26.616], [-11.482, -19.826, 26.616], [-9.002, -21.189, 26.616], [-6.524, -22.552, 26.616], [-10.318, -23.642, 26.616]]}, "structure_relaxed_by_DFT": {"cell_angstrom": [[-8.905, -4.634, 0.0], [2.174, -13.903, 0.0], [0.0, 0.0, 32.116]], "elements": ["W", "W", "W", "W", "W", "W", "W", "W", "Si", "Si", "Si", "Si", "W", "W", "W", "W", "W", "W", "W", "W", "Si", "Si", "Si", "Si", "Si", "Si", "Si", "Si", "W", "W", "W", "W", "W", "W", "W", "W", "W", "W", "W", "W", "W", "W", "W", "W", "Si", "Si", "Si", "Si", "W", "W", "W", "W", "W", "W", "W", "W", "Si", "Si", "Si", "Si", "Si", "Si", "Si", "Si", "W", "W", "W", "W", "W", "W", "W", "W", "Si", "Si", "Si", "Si", "W", "W", "W", "W", "W", "W", "W", "W", "Si", "Si", "Si", "Si", "Si", "Si", "Si", "Si", "W", "W", "W", "W", "W", "W", "W", "W", "W", "W", "W", "W", "W", "W", "W", "W", "Si", "Si", "Si", "Si", "W", "W", "W", "W", "W", "W", "W", "W", "Si", "Si", "Si", "Si", "Si", "Si", "Si", "Si", "Au", "Au", "Au", "Au", "Au", "Au", "Au", "Au", "Au", "Au", "Au", "Au", "Au", "Au", "Au", "Au", "Au", "Au", "Au", "Au", "Au", "Au", "Au", "Au", "Au", "Au", "Au", "Au", "Au", "Au", "Au", "Au", "Au", "Au", "Au", "Au", "Au", "Au", "Au", "Au", "Au", "Au", "Au", "Au", "Au", "Au", "Au", "Au", "Au", "Au", "Au", "Au", "Au", "Au", "Au", "Au", "Au", "Au", "Au", "Au", "Au", "Au", "Au", "Au", "Au", "Au", "Au", "Au"], "positions_angstrom": [[0.294, -5.353, 5.769], [-6.928, -5.353, 5.769], [-3.072, -14.622, 5.769], [-1.389, -9.987, 5.769], [-6.187, -10.868, 5.77], [-4.504, -6.233, 5.77], [-2.821, -1.599, 5.77], [1.035, -10.868, 5.77], [0.666, -8.111, 5.5], [-6.556, -8.111, 5.5], [-4.874, -3.477, 5.5], [-1.017, -12.746, 5.5], [-5.973, -13.568, 6.568], [-4.29, -8.934, 6.568], [-2.607, -4.3, 6.568], [1.25, -13.568, 6.568], [-1.599, -7.289, 6.569], [0.084, -2.654, 6.569], [-4.965, -16.557, 6.569], [-3.282, -11.923, 6.569], [-0.653, -5.01, 7.984], [-7.876, -5.01, 7.984], [-4.019, -14.278, 7.984], [-2.336, -9.644, 7.984], [-5.235, -11.211, 7.984], [-3.552, -6.577, 7.984], [-1.869, -1.943, 7.984], [-6.918, -15.846, 7.984], [1.085, -6.959, 7.965], [-6.137, -6.959, 7.965], [-4.454, -2.325, 7.965], [-0.598, -11.594, 7.965], [0.249, -9.26, 7.967], [-6.973, -9.26, 7.967], [-5.29, -4.625, 7.967], [-1.434, -13.894, 7.967], [-1.571, -7.298, 9.3], [0.112, -2.663, 9.3], [-4.937, -16.566, 9.3], [-3.254, -11.932, 9.3], [-6.001, -13.557, 9.299], [-4.318, -8.922, 9.299], [-2.635, -4.288, 9.299], [1.222, -13.557, 9.299], [0.667, -8.109, 10.248], [-6.556, -8.109, 10.248], [-4.873, -3.475, 10.248], [-1.016, -12.743, 10.248], [-6.11, -10.895, 10.334], [-4.427, -6.26, 10.334], [-2.744, -1.626, 10.334], [1.112, -10.895, 10.334], [0.22, -5.326, 10.335], [-7.002, -5.326, 10.335], [-3.146, -14.594, 10.335], [-1.463, -9.96, 10.335], [-3.786, -10.427, 11.352], [-2.104, -5.793, 11.352], [-0.421, -1.159, 11.352], [-5.469, -15.062, 11.352], [-4.628, -12.744, 11.352], [-2.945, -8.11, 11.352], [-1.262, -3.476, 11.352], [-6.311, -17.379, 11.352], [-0.614, -7.642, 12.358], [-7.835, -7.646, 12.369], [-3.98, -16.916, 12.364], [-2.3, -12.278, 12.357], [-6.959, -13.209, 12.358], [-5.278, -8.575, 12.366], [-3.595, -3.942, 12.366], [0.266, -13.207, 12.356], [-7.395, -10.422, 12.478], [-5.718, -5.796, 12.481], [-1.865, -15.078, 12.466], [-0.181, -10.441, 12.463], [-5.153, -11.251, 13.378], [-3.472, -6.608, 13.378], [-1.777, -1.977, 13.374], [-6.831, -15.879, 13.38], [-0.74, -4.978, 13.374], [-7.964, -4.978, 13.378], [-4.114, -14.247, 13.388], [-2.43, -9.616, 13.376], [-1.497, -7.326, 14.734], [0.208, -2.705, 14.758], [-4.85, -16.6, 14.751], [-3.18, -11.971, 14.748], [-6.103, -13.528, 14.752], [-4.41, -8.894, 14.743], [-2.719, -4.267, 14.744], [1.136, -13.532, 14.739], [0.24, -9.268, 14.723], [-6.977, -9.277, 14.781], [-5.297, -4.64, 14.775], [-1.441, -13.902, 14.72], [-7.823, -11.581, 14.762], [-6.129, -6.948, 14.785], [-2.275, -16.215, 14.766], [-0.597, -11.576, 14.758], [-0.688, -5.011, 16.104], [-7.896, -5.002, 16.111], [-4.089, -14.262, 16.115], [-2.388, -9.629, 16.083], [-5.227, -11.251, 16.119], [-3.519, -6.588, 16.117], [-1.816, -1.958, 16.083], [-6.892, -15.862, 16.102], [-7.423, -10.463, 17.202], [-5.697, -5.764, 17.224], [-1.849, -15.003, 17.107], [-0.173, -10.392, 17.143], [-6.981, -13.23, 17.126], [-5.271, -8.581, 17.094], [-3.596, -3.917, 17.082], [0.242, -13.223, 17.078], [-0.652, -7.68, 17.076], [-7.805, -7.646, 17.132], [-3.973, -16.879, 17.109], [-2.304, -12.298, 17.096], [-4.603, -12.76, 18.17], [-2.949, -8.134, 18.16], [-1.239, -3.487, 18.053], [-6.312, -17.394, 18.088], [-3.778, -10.476, 18.078], [-2.101, -5.823, 18.14], [-0.441, -1.118, 18.11], [-5.537, -15.061, 18.153], [-13.085, -14.108, 20.204], [-5.496, -11.983, 20.299], [-10.171, -13.579, 19.862], [-7.176, -14.52, 19.972], [-4.526, -15.744, 20.227], [-9.501, -16.194, 19.309], [-8.694, -18.768, 19.9], [-5.873, -18.27, 20.268], [-3.845, -20.842, 19.465], [-11.783, -17.859, 19.938], [-10.738, -20.485, 19.411], [-6.671, -21.115, 20.005], [-4.838, -23.329, 19.452], [-11.98, -22.893, 19.457], [-8.981, -22.804, 20.086], [-8.116, -11.892, 19.418], [-12.144, -11.441, 20.231], [-4.972, -7.593, 22.25], [-6.274, -10.046, 22.194], [-9.991, -11.101, 22.11], [-7.598, -12.492, 22.219], [-5.022, -13.856, 22.321], [-11.339, -13.526, 22.376], [-8.944, -14.931, 22.074], [-6.474, -16.232, 22.263], [-3.882, -17.655, 22.242], [-12.521, -16.041, 22.299], [-10.065, -17.405, 22.088], [-7.632, -18.745, 22.415], [-5.166, -20.156, 22.204], [-11.421, -19.827, 22.177], [-8.976, -21.118, 22.2], [-6.53, -22.622, 22.257], [-10.355, -23.604, 22.357], [-13.223, -14.1, 24.435], [-5.633, -11.919, 24.435], [-9.428, -13.009, 24.435], [-6.949, -14.372, 24.435], [-4.47, -15.735, 24.435], [-10.744, -15.463, 24.435], [-8.265, -16.826, 24.435], [-5.786, -18.189, 24.435], [-3.307, -19.552, 24.435], [-12.059, -17.916, 24.435], [-9.58, -19.279, 24.435], [-7.101, -20.642, 24.435], [-4.622, -22.005, 24.435], [-10.896, -21.733, 24.435], [-8.417, -23.096, 24.435], [-8.112, -10.556, 24.435], [-11.907, -11.646, 24.435], [-4.899, -7.557, 26.485], [-6.215, -10.01, 26.485], [-10.009, -11.101, 26.485], [-7.53, -12.464, 26.485], [-5.052, -13.827, 26.485], [-11.325, -13.554, 26.485], [-8.846, -14.918, 26.485], [-6.367, -16.28, 26.485], [-3.888, -17.644, 26.485], [-12.641, -16.008, 26.485], [-10.162, -17.371, 26.485], [-7.683, -18.734, 26.485], [-5.204, -20.097, 26.485], [-11.478, -19.824, 26.485], [-8.999, -21.188, 26.485], [-6.52, -22.55, 26.485], [-10.315, -23.641, 26.485]]}, "notes_on_the_results": {"warnings": ["The first layer's atoms have moved sideways against one another by 0.9 Å in rms, so that layer has turned or rearranged under the rest of the film, and the results are for that structure. In PET-MAD this placing takes 1.71 J/m² to part, against a median of 1.62 for all 16.", "Relaxed from where they part, the two sides would give 2.67 J/m². The work to part is less, since a side lies lower when it's relaxed as it was first made.", "To fit the cell, the film's area is reduced by over 5%. The metal's surface energy is that strained film's. The comparison with measurements used unstrained ones, so it doesn't test this one.", "The work to part, the contact angle and any cap on the work of adhesion are the strained film's too. A thick film or a drop would shed the strain, and its values would need a less strained cell."]}, "run_times": ["search of a film's placings with PET-MAD (196 atoms): 252 s on 16 vCPUs (AMD EPYC).", "r²SCAN+rVV10 relaxation of a slab (196 atoms): 450 s on 60 vCPUs (AMD EPYC).", "r²SCAN+rVV10 relaxation of a slab, 4 runs (68 to 128 atoms): 105 to 781 s each on 16 vCPUs (AMD EPYC, Intel Xeon).", "r²SCAN+rVV10 relaxation of a metal's crystal and slab, 2 runs (8 atoms): 34 to 97 s each on 16 vCPUs (Intel Xeon)."]}